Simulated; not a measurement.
{"property": "XPS core-level shifts at a defect", "host": "wurtzite AlN", "formula": "AlN", "space_group": "P6_3mc", "defect": "K on a site of Al", "symbol": "K_Al(-2)", "charge": -2, "series": ["Core-level shifts of the host's atoms around a guest on a site of Al in wurtzite AlN"], "method": "Every value is calculated by DFT, and not measured, in the plane-wave PAW program VASP 6.6.1. The cell has 160 sites, on a lattice from r²SCAN in our DFT code, with one mean-value k-point, a cutoff of 410 eV and the PAW files Al_GW, K_sv and N. The start is the lowest state of this charge in an earlier search of many sites, shapes and spins, in r²SCAN and HSE06. Its relaxation is in the meta-GGA r²SCAN, as a closed shell. That state's bonds, charges and core levels are used to choose at most three atoms, within 5.5 Å of the defect. On that structure, r²SCAN, the screened hybrid HSE06 and the GGA PBEsol give each one's binding energy as the difference of two total energies (ΔSCF), without and with a whole core hole. Its electron leaves the cell, the valence electrons relax, and the atoms and the other core electrons are held. The hole has no spin, and there is no spin–orbit coupling. Such an energy holds a constant of the PAW file, so only its shift is given, from a reference in the same supercell. Our own code aligns each cell with the perfect one by its far atoms' core levels, and takes out the potential of a charged defect's images, as Kumagai and Oba's point charges (Phys. Rev. B 89, 195205) in the crystal's calculated static permittivity. Bader charges are from critic2, with the smooth valence density summed in the whole density's basins, so they can differ from all-electron ones. The warm-ups start from neutral atoms' density, which in a charged cell draws a harmless warning from VASP's mixer (BRMIX).", "definitions": "A positive shift is to a higher binding energy. It's that between two peaks of one sample, with one Fermi level, in the limit of few defects. A defect that moves the Fermi level also moves all the peaks together, which isn't counted. A charged defect's own potential is counted, with no screening by free carriers or by a nearby defect of the other sign. The initial-state part is from the Kohn–Sham core level in the ground state, and the screening part is the rest, which is negative where the electrons screen the hole better than at the reference. The final state is the one that an SCF with a closed shell reached, and there are no satellites, widths or intensities. Few atoms lie beside a dilute defect, so a shift doesn't show that its peak could be seen. A small v is a vacancy.", "lab_check": "This method missed its lab check, whose mark was a mean miss of 25%. On 36 shifts of a host's atom with one or two known bonds changed, r²SCAN's mean miss was 0.63 eV, or 56% of the measured shifts' mean size (59% in HSE06 and 52% in PBEsol). Of the 34 that were measured at 0.3 eV or more, it gave 33 the right sign and 1 almost no shift, but it gave the smaller shift of Si–H in silicon the wrong sign. All are lines of O, C, Si, Ge or As, so no metal's line was checked, and none was measured at a lone defect in a bulk crystal. They are of the same bond at a surface, at an interface or in a film, where its strain, screening and charge differ. Our shift was too large in 13 of the 14 where our defect was charged (mostly O–H), and too small in 15 of the 22 where it was neutral. On 6 shifts between two forms of a guest, mostly in heavily doped or implanted samples, r²SCAN's mean miss was 2.55 eV (89%), with every sign right. Most of that miss is from two shifts in SiO₂ between forms of opposite charge, which it made about 2.5 times too large.", "known_error": "In our tests in r²SCAN, a cell about twice as large moved 35 shifts at 16 charged defects by a mean 0.02 eV (1.5% of their mean size) and at most 0.08, and 12 shifts at 6 neutral ones by a mean 0.04 eV (6%) and at most 0.15, at a deep defect in silicon. A cutoff of 600 eV with harder PAW files for the light elements moved 20 shifts by a mean 0.01 eV (0.7%). Like atoms' core levels in the perfect cells differ by up to 0.04 eV, and mostly by under 0.01, so a shift of under 0.1 eV means little. Searching 47 defects again, with three times the random moves, found a state that was over 0.1 eV lower at 5 of their 154 stable charges (3%), all in oxides.", "notes": ["K's own line isn't given, as this defect is the reference for K's other forms in this crystal.", "In our tests on a few gas molecules, the frozen core of this PAW file for Al put two Al 2p shifts a mean 0.15 eV (12%) off all-electron ΔSCF's in PySCF."], "lines": [{"line": "N 1s", "atom": "N2", "which": "the N whose bonds the defect changes most, or one of several such, which is on or near a site of its own, 2.4 Å from the nearest part of the defect", "neighbours_in_r²SCAN": "3 Al at 1.79 to 1.80 Å and 1 K at 2.37 Å", "Bader_charge_in_r²SCAN_e": -2.31, "against": "the line of N in the perfect crystal", "shift_eV": {"r²SCAN": -2.44, "HSE06": -2.45, "PBEsol": -2.33}, "agreement_between_methods": "The three methods agree on the sign. They span 0.12 eV, or 5% of their mean size.", "parts_in_r²SCAN_eV": {"initial_state": -2.42, "screening": -0.02}, "alignment_and_images_included_in_r²SCAN_eV": -0.77, "reference_sites_in_r²SCAN": [{"neighbours": "4 Al at 1.89 to 1.90 Å", "Bader_charge_e": -2.4}]}, {"line": "Al 2p", "atom": "Al19", "which": "the Al whose bonds the defect changes most, or one of several such, which is on or near a site of its own, 4.6 Å from the nearest part of the defect", "neighbours_in_r²SCAN": "5 N at 1.92 to 2.19 Å", "Bader_charge_in_r²SCAN_e": 2.42, "against": "the line of Al in the perfect crystal", "shift_eV": {"r²SCAN": -0.6, "HSE06": -0.6, "PBEsol": -0.61}, "agreement_between_methods": "The three methods agree on the sign. They span 0.01 eV, or 2% of their mean size.", "parts_in_r²SCAN_eV": {"initial_state": -0.54, "screening": -0.06}, "alignment_and_images_included_in_r²SCAN_eV": -0.71, "reference_sites_in_r²SCAN": [{"neighbours": "4 N at 1.89 to 1.90 Å", "Bader_charge_e": 2.4}]}, {"line": "Al 2p", "atom": "Al18", "which": "of the Al at and around the defect, the one with the largest initial-state shift, which is on or near a site of its own, 3.2 Å from the nearest part of the defect", "neighbours_in_r²SCAN": "4 N at 1.80 to 1.92 Å", "Bader_charge_in_r²SCAN_e": 2.39, "against": "the line of Al in the perfect crystal", "shift_eV": {"r²SCAN": -1.22, "HSE06": -1.22, "PBEsol": -1.18}, "agreement_between_methods": "The three methods agree on the sign. They span 0.04 eV, or 3% of their mean size.", "parts_in_r²SCAN_eV": {"initial_state": -1.2, "screening": -0.02}, "alignment_and_images_included_in_r²SCAN_eV": -0.75, "reference_sites_in_r²SCAN": [{"neighbours": "4 N at 1.89 to 1.90 Å", "Bader_charge_e": 2.4}]}], "structure_in_r²SCAN": {"shape": "One K lies on a 4-fold site of Al, with 4 N at 2.37 to 2.42 Å and 1 Al at 3.06 Å. Of the host's other atoms, these have drawn together: N–Al from 3.08 to 2.19 Å.", "largest_force_eV_per_Å": 0.03, "triplet_above_the_closed_shell_at_this_structure_and_k_point_eV": 4.68, "nearest_and_most_shifted_atoms": {"columns": "atom, x, y and z (Å from the defect's middle), Bader charge (e), and initial-state shift (eV; Al 2p and N 1s) from its own site in the perfect crystal, or for one of the defect's own atoms from its reference", "rows": ["K1 0.000 0.000 0.000 +0.68 –", "N2 -1.888 1.119 -0.885 -2.31 -2.42", "N3 1.891 1.116 -0.885 -2.31 -2.41", "N4 0.002 -2.194 -0.896 -2.31 -2.40", "N5 0.001 0.016 2.423 -2.35 -1.71", "Al6 0.001 -1.821 2.456 +2.39 -0.87", "Al7 -1.587 0.938 2.453 +2.39 -0.90", "Al8 1.589 0.937 2.453 +2.39 -0.90", "Al9 -3.142 0.052 -0.169 +2.39 -1.18", "Al10 3.144 0.049 -0.168 +2.39 -1.18", "Al11 -1.548 -2.737 -0.171 +2.39 -1.15", "Al12 1.552 -2.738 -0.173 +2.39 -1.15", "Al13 1.605 2.736 -0.167 +2.39 -1.17", "Al14 -1.602 2.738 -0.166 +2.39 -1.17", "N15 0.002 0.015 -3.202 -2.40 -0.72", "Al16 0.003 -1.827 -2.657 +2.39 -1.19", "Al17 -1.591 0.940 -2.650 +2.39 -1.20", "Al18 1.593 0.939 -2.650 +2.39 -1.20", "Al19 0.001 0.016 4.608 +2.42 -0.54"]}, "primitive_cell_Å": ["3.1071 0.0000 0.0000", "-1.5536 2.6908 0.0000", "0.0000 0.0000 4.9789"], "supercell_matrix": [[-4, 0, 0], [1, -2, 2], [2, 5, 0]], "nearest_image_Å": 12.4}, "run_times": ["r²SCAN relaxation in VASP, with core levels and a triplet's single point (160 atoms): 659 s on 16 vCPUs (Intel Xeon).", "r²SCAN relaxation of the perfect cell in VASP, with core levels (160 atoms): 205 s on 16 vCPUs (AMD EPYC).", "r²SCAN single point in VASP, and its Bader charges in critic2, 2 runs (160 atoms): 157 to 245 s each on 16 vCPUs (AMD EPYC).", "r²SCAN single points without a core hole and with each, in VASP, from a semilocal warm-up, 3 runs (160 atoms): 252 to 735 s each on 16 vCPUs (AMD EPYC, Intel Xeon).", "HSE06 single point without a core hole, in VASP, from a semilocal warm-up, 2 runs (160 atoms): 564 to 627 s each on 16 vCPUs (AMD EPYC, Intel Xeon).", "HSE06 single point with a core hole, in VASP, from a semilocal warm-up, 5 runs (160 atoms): 383 to 714 s each on 16 vCPUs (AMD EPYC).", "PBEsol single points without a core hole and with each, in VASP, from a semilocal warm-up, 3 runs (160 atoms): 89 to 263 s each on 16 vCPUs (AMD EPYC, Intel Xeon).", "PBEsol single point without a core hole, in VASP, from a semilocal warm-up (160 atoms): 59 s on 16 vCPUs (Intel Xeon)."]}